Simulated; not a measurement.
{"material": "amorphous Ge₄₂Si₁₄Te₂₇Se₁₇", "family": "selector and phase-change alloys", "design": {"base": "Ge", "second": "Si", "second_percent": 14, "third": "Se", "third_percent": 17, "fourth": "Te", "fourth_percent": 27}, "nominal_atomic_percent": {"Ge": 42.0, "Se": 17.0, "Si": 14.0, "Te": 27.0}, "method": "One cell of this glass, which learned potentials quenched from the melt and DFT then relaxed. One cell's values scatter about the glass's. The melts were cooled under a load, which was chosen to bring six trial glasses near their measured densities. So fast a quench leaves more disorder than a real glass has, and the composition may really crystallise or unmix. VASP then calculated the cells in r²SCAN+rVV10 at one k-point, without spin. A cell counts as relaxed if no force is over 0.15 eV/Å. A learned potential proposes how the ions follow a strain or a field, and directions in which it slides are pinned. That can leave one cell's modulus a fifth too high. The moduli are Voigt's averages, an upper bound. Neighbours are counted within 0.4 Å of the sum of their covalent radii but not across four-membered rings, and their means are over the atoms. The mean bond length averages each kind of bond's median. The formation energy is from the elements' crystals and molecules, whose runs had their own cutoff and k-meshes, with no correction. The electrons' responses are plain r²SCAN's. The spectrum is of independent electrons on a finer mesh, with the empty bands raised by HSE06's shift. Tauc's line is fitted where α is 100,000 to 400,000 per cm. The index is at 1550 nm, from that spectrum alone. The index leaves out the defects' absorption, below the Tauc gap or under 0.25 eV in r²SCAN. A nearly gapless cell's index can be a fifth from the others'.", "check_against_measurements": {"summary": "Against measurements on chalcogenide films and glasses, this method's mean error, and its root-mean-square error in a change, were: density 3% low and 4% (32 cases, and 1 with no value); Young's modulus 14% low and 20% (32 cases); index 7% high and 11% (18 cases); dielectric constant κ 4% high and 24% (8 cases, and 2 with no value); Tauc gap 22% low and 29% (27 cases). Over amorphous materials of all sorts, they were 1% high and 2% for 50 bond lengths, and 1% high and 13% for 53 coordination numbers. Between like materials the Tauc gap did no better than predicting no change. There were too few cases to judge dielectric constant κ. No formation energy or thermal conductivity was compared.", "properties": {"density": {"bar": "met", "least_change_taken_as_resolved": "10%"}, "Young's modulus": {"bar": "missed, with an error in a change of 20%, against a bar of 13% and 44% for predicting no change", "least_change_taken_as_resolved": "22%"}, "refractive index": {"bar": "missed, with an error in a change of 11%, against a bar of 3.5% and 22% for predicting no change", "least_change_taken_as_resolved": "13%"}, "mean bond length": {"bar": "missed, with an error in a change of 2.7% among films, against a bar of 2% and 22% for predicting no change", "least_change_taken_as_resolved": "4%"}, "mean coordination number": {"bar": "missed, with an error in a change of 13% (15% among films), against a bar of 10% and 69% for predicting no change", "least_change_taken_as_resolved": "17%"}}, "failed": {"Tauc gap, between like materials": "an error in a change of 29%, against a bar of 9% and 24% for predicting no change"}}, "atoms_in_the_cell": {"Ge": 42, "Se": 17, "Si": 14, "Te": 27}, "density_g_per_cm3": 4.876, "youngs_modulus_gpa": 38.009, "mean_coordination": 3.08, "mean_bond_length_angstrom": 2.525, "formation_energy_ev_per_atom": -0.002, "bulk_modulus_gpa": 27.278, "shear_modulus_gpa": 14.991, "failures": [], "structure_from_the_learned_potential": {"cubic_cell_side_angstrom": 14.176, "positions_angstrom": {"Ge": [[9.016, 2.399, 13.363], [14.142, 9.422, 10.845], [3.11, 8.737, 0.993], [3.857, 2.227, 6.604], [10.727, 8.053, 13.358], [7.637, 1.427, 11.397], [4.513, 12.533, 11.798], [12.493, 6.402, 6.815], [5.716, 11.293, 13.62], [8.837, 14.021, 9.822], [1.242, 9.67, 13.734], [5.266, 0.827, 12.306], [10.419, 13.469, 6.449], [8.353, 11.557, 10.418], [0.542, 1.575, 4.152], [14.052, 7.09, 12.171], [8.125, 8.504, 2.16], [6.383, 13.198, 6.692], [9.04, 5.534, 9.301], [9.876, 4.697, 12.916], [2.472, 11.061, 4.779], [0.46, 11.929, 11.128], [8.845, 2.767, 7.178], [3.165, 13.431, 4.406], [8.625, 6.898, 12.837], [6.781, 10.174, 3.365], [5.957, 8.276, 10.017], [6.916, 7.409, 0.314], [8.233, 7.495, 10.551], [11.037, 1.281, 0.269], [10.901, 4.746, 10.678], [11.708, 9.538, 11.532], [9.688, 9.431, 10.068], [6.174, 5.074, 0.581], [7.473, 2.958, 1.073], [0.299, 1.972, 8.329], [8.707, 3.397, 3.37], [0.198, 3.48, 12.146], [12.616, 8.112, 2.132], [7.567, 9.681, 6.956], [7.677, 11.454, 5.276], [3.999, 2.435, 10.736]], "Se": [[1.762, 5.562, 11.352], [12.888, 8.187, 4.666], [1.673, 4.006, 8.074], [8.676, 1.004, 3.986], [10.858, 13.489, 1.667], [12.064, 0.632, 5.283], [13.148, 0.939, 13.279], [0.257, 11.498, 5.62], [1.818, 3.125, 14.015], [7.979, 11.08, 12.745], [12.522, 6.433, 10.231], [1.868, 6.729, 5.991], [5.034, 4.849, 12.632], [12.987, 4.303, 5.635], [3.208, 9.944, 6.738], [2.196, 3.466, 4.34], [13.915, 9.222, 8.405]], "Si": [[10.842, 0.833, 3.377], [1.201, 10.726, 7.572], [2.016, 9.425, 3.072], [2.843, 5.015, 13.324], [8.031, 6.139, 5.695], [2.823, 6.359, 1.093], [9.893, 6.206, 7.148], [1.046, 4.571, 5.941], [11.269, 0.124, 10.014], [0.885, 7.612, 4.142], [12.753, 13.494, 11.674], [6.389, 7.706, 6.288], [5.152, 8.979, 13.912], [8.393, 0.306, 7.406]], "Te": [[0.58, 5.964, 2.233], [12.073, 12.641, 8.312], [5.085, 8.346, 4.186], [4.933, 6.786, 8.129], [5.401, 0.58, 4.703], [10.2, 11.541, 4.706], [6.179, 10.761, 8.983], [2.096, 12.387, 9.212], [11.736, 2.91, 2.219], [1.788, 0.4, 6.377], [10.055, 8.882, 7.474], [1.906, 0.025, 2.347], [11.81, 5.798, 0.118], [6.829, 3.886, 5.517], [4.983, 0.857, 8.812], [7.334, 3.464, 9.397], [9.327, 6.733, 3.619], [5.456, 1.323, 0.722], [5.989, 12.183, 1.906], [10.287, 9.681, 1.265], [1.405, 1.458, 10.748], [14.155, 10.455, 1.872], [4.414, 4.976, 2.463], [11.746, 2.581, 9.277], [3.979, 8.55, 11.699], [11.319, 11.808, 12.843], [2.091, 12.28, 13.182]]}}, "structure_relaxed_by_dft": {"cubic_cell_side_angstrom": 14.1, "positions_angstrom": {"Ge": [[8.928, 2.409, 13.303], [0.034, 9.377, 10.836], [3.07, 8.669, 0.984], [3.838, 2.192, 6.61], [10.633, 8.052, 13.306], [7.554, 1.431, 11.321], [4.498, 12.486, 11.686], [12.416, 6.404, 6.849], [5.699, 11.289, 13.543], [8.789, 13.883, 9.834], [1.21, 9.65, 13.655], [5.159, 0.881, 12.171], [10.395, 13.327, 6.435], [8.292, 11.46, 10.394], [0.522, 1.624, 4.208], [13.973, 7.025, 12.065], [8.067, 8.466, 2.17], [6.3, 13.146, 6.655], [8.933, 5.491, 9.238], [9.827, 4.67, 12.816], [2.519, 11.011, 4.717], [0.493, 11.9, 11.058], [8.853, 2.668, 7.087], [3.147, 13.398, 4.356], [8.561, 6.865, 12.776], [6.696, 10.142, 3.307], [5.912, 8.26, 9.961], [6.837, 7.386, 0.331], [8.175, 7.473, 10.491], [10.971, 1.276, 0.279], [10.813, 4.684, 10.565], [11.686, 9.501, 11.514], [9.677, 9.386, 10.037], [6.131, 5.038, 0.567], [7.423, 2.953, 1.12], [0.286, 2.104, 8.183], [8.663, 3.406, 3.379], [0.114, 3.414, 12.039], [12.532, 8.046, 2.125], [7.533, 9.69, 6.885], [7.601, 11.458, 5.178], [3.881, 2.504, 10.63]], "Se": [[1.729, 5.511, 11.237], [12.831, 8.164, 4.644], [1.813, 4.016, 8.074], [8.648, 1.011, 4.068], [10.775, 13.432, 1.695], [12.055, 0.59, 5.311], [13.109, 0.93, 13.27], [0.293, 11.395, 5.592], [1.757, 3.088, 13.907], [7.906, 10.753, 12.646], [12.456, 6.34, 10.091], [1.899, 6.755, 6.009], [5.004, 4.801, 12.527], [12.955, 4.273, 5.728], [3.274, 9.894, 6.685], [2.258, 3.458, 4.391], [13.91, 9.12, 8.378]], "Si": [[10.803, 0.84, 3.426], [1.251, 10.636, 7.529], [2.014, 9.381, 3.035], [2.802, 4.976, 13.21], [7.995, 6.147, 5.625], [2.762, 6.3, 1.05], [9.831, 6.233, 7.116], [1.112, 4.598, 5.974], [11.203, 0.081, 9.986], [0.903, 7.578, 4.135], [12.714, 13.443, 11.627], [6.354, 7.704, 6.223], [5.102, 8.98, 13.837], [8.367, 0.221, 7.42]], "Te": [[0.566, 5.874, 2.271], [12.049, 12.499, 8.313], [5.031, 8.239, 4.117], [4.953, 6.713, 8.081], [5.335, 0.674, 4.643], [10.151, 11.447, 4.637], [6.134, 10.745, 8.932], [2.254, 12.202, 9.199], [11.688, 2.899, 2.248], [1.745, 0.347, 6.385], [10.033, 8.907, 7.429], [1.807, 0.086, 2.348], [11.771, 5.801, 0.078], [6.733, 3.932, 5.415], [4.984, 0.795, 8.817], [7.231, 3.375, 9.285], [9.326, 6.654, 3.539], [5.41, 1.282, 0.701], [6.048, 12.237, 1.87], [10.21, 9.663, 1.252], [1.319, 1.391, 10.6], [14.05, 10.418, 1.877], [4.326, 4.85, 2.393], [11.484, 2.503, 9.087], [3.929, 8.499, 11.623], [11.347, 11.751, 12.891], [2.099, 12.271, 13.158]]}}, "run_times": ["melt and quench on a learned NEP in LAMMPS, and an anneal on PET-MAD-S 1.6, 6 runs (100 atoms): 1,111 to 1,126 s each on 4 vCPUs (AMD EPYC).", "r²SCAN+rVV10 relaxation in VASP, 6 runs (100 atoms): 386 to 957 s each on 16 vCPUs (AMD EPYC, Intel Xeon).", "r²SCAN response to a field in VASP, 3 runs (100 atoms): 1,345 to 1,842 s each on 16 vCPUs (Intel Xeon).", "r²SCAN+rVV10 force constants in VASP, 3 runs (100 atoms): 483 to 786 s each on 16 vCPUs (AMD EPYC).", "r²SCAN+rVV10 elastic constants in VASP, 6 runs (100 atoms): 555 to 805 s each on 16 vCPUs (AMD EPYC, Intel Xeon).", "HSE06 levels in VASP, 4 runs (100 atoms): 135 to 186 s each on 16 vCPUs (AMD EPYC).", "r²SCAN optical spectrum in VASP, 4 runs (100 atoms): 369 to 528 s each on 16 vCPUs (AMD EPYC, Intel Xeon).", "r²SCAN response to a field in VASP, with no result: 64 s on 16 vCPUs (AMD EPYC)."]}